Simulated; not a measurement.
{"formula": "Cs2Ni3S4", "space_group": "Fmmm", "property": "band gap under pressure", "method": {"name": "r²SCAN, from cells of slightly less and more volume with the shape and atoms relaxed, at 0 K", "program": "dft", "known_error": "In our tests of r²SCAN on nine mostly stiff crystals without moments, the gap's dE/d ln V was on average 1.0 eV from the measured one and its dE/dP 7 meV per GPa, though a soft crystal's error per GPa can be many times that."}, "notes": ["The remaining notes are on the crystal's structure and ground state.", "The gap in r²SCAN is typically 20 to 30% too narrow, by our tests."], "caution": "Some of these results are doubtful; see the notes after them.", "structure": {"cell": {"a": 5.916, "b": 10.046, "c": 14.872}, "sites": [["Cs", "8i", 0, 0, 0.337], ["Ni", "4a", 0, 0, 0], ["Ni", "8e", 0.25, 0.25, 0], ["S", "16m", 0, 0.1676, 0.0953]], "relaxed_in": "r²SCAN", "starting_structure": "a calculated one from the Materials Project"}, "values": {"gap_slope_with_pressure_meV_per_GPa": 4.5, "gap_slope_with_log_volume_eV": -0.08, "least_direct_gap_slope_with_log_volume_eV": -0.15, "hydrostatic_bulk_modulus_GPa": 18.9}, "ground_state": {"method": "r²SCAN", "program": "dft", "energy_above_hull_meV_per_atom": 0, "band_gap_eV": 1.15, "magnetic_order": "none"}, "notes_on_the_results": {"notes": ["With 2% less and more volume (steps of 0.02 in ln V), and the shape and atoms relaxed, the pressure changes by +0.42 and −0.34 GPa, which is a bulk modulus of 18.9 GPa. Each 1% of volume changes a by 0.05%, b by 0.11% and c by 0.84%.", "The r²SCAN gap changes by +2 meV when squeezed and by −1 meV when stretched, so dE/d ln V is −0.08 eV and dE/dP is 4.5 meV per GPa.", "The least direct gap changes by +3 meV when squeezed and by −3 meV when stretched, so its dE/d ln V is −0.15 eV and its dE/dP is 7.9 meV per GPa.", "A slope of under 1 eV in the volume is within the method's error, so even its sign is unsure."]}, "run_times": {"this_property": ["r²SCAN relaxation in a fixed cell, 6 runs (9 atoms, 192 k-points): from 7 s (2 steps) to 9 s (3 steps) on 16 vCPUs (AMD EPYC), summing to 48 s.", "r²SCAN single point with band energies, 3 runs (9 atoms, 48 k-points, bands at 45 k-points): 12 to 15 s each on 4 vCPUs (AMD EPYC), summing to 40 s.", "Together these used 15 vCPU-minutes."]}}